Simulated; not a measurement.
{"formula": "GeNb3S6", "space_group": "P6_3/mcm", "property": "Seebeck coefficient against doping and temperature", "of": {"carriers": "electrons"}, "method": {"name": "Boltzmann equation at a constant relaxation time, on r²SCAN's bands with spin–orbit coupling", "program": "The DFT code and BoltzTraP2 26.3.1", "known_error": "In our tests on six undoped semimetals at 300 K, it had the wrong sign in four, and missed the measured coefficients by 9 to 177 μV/K. In later tests with the DFT code on ScAs and WSi₂, whose bands overlap by over 1 eV, it had the right signs, and missed their small coefficients by up to 7 μV/K. Our only test on a doped crystal whose bands overlap by over 0.1 eV in r²SCAN was Cu₃SbSe₄, which is really a semiconductor, and there it missed measured coefficients by up to 340 μV/K. Our checks add no k-points between the lines that a note describes, so a value can occasionally be off by several times what they show, above all where many bands cross near an edge, as in a supercell."}, "notes": ["Each mass is that of one parabolic band with as many electrons and the same conductivity or Seebeck coefficient. Those are of the electrons alone, and count the undoped crystal's own among them. The Seebeck mass is null where no such band was found.", "The values without an axis are for grains of all orientations side by side.", "While one sign of carrier conducts, the coefficient depends on how the relaxation time changes with energy, and not on its length. The second set of values has scattering in proportion to the density of states, which in doped crystals missed measurements by more, nearly always falling short, and sometimes had the wrong sign. Among undoped semimetals it had the measured sign in CoSi, NbP, NbAs, TaAs and ScAs, but on r²SCAN's bands not in Fe₂VAl.", "Doping only moves the Fermi level in the static crystal's bands, which is crude at 10²¹ per cm³. Phonon drag and polarons are left out, and whether the crystal can be so doped or so heated isn't calculated."], "caution": "Some of these results are doubtful; see the notes after them.", "structure": {"cell": {"a": 5.81, "c": 13.557}, "sites": [["Ge", "2b", 0, 0, 0], ["Nb", "2a", 0, 0, 0.25], ["Nb", "4c", "1/3", "2/3", 0.25], ["S", "12k", 0.3339, 0, 0.135]], "relaxed_in": "r²SCAN", "starting_structure": "a measured one from the Crystallography Open Database"}, "values": {"net_doping_per_cm3": [1e+18, 1e+19, 1e+20, 1e+21], "seebeck_coefficient_microvolt_per_K": {"300 K": [13, 13, 13, 17], "600 K": [26, 26, 27, 32], "900 K": [38, 38, 38, 44]}, "seebeck_coefficient_with_scattering_by_density_of_states_microvolt_per_K": {"300 K": [-1, -1, -1, 0], "600 K": [-5, -5, -5, -6], "900 K": [-12, -12, -12, -12]}, "seebeck_coefficient_by_axis_microvolt_per_K": {"a": {"300 K": [13, 13, 13, 17], "600 K": [25, 25, 25, 31], "900 K": [35, 35, 36, 42]}, "c": {"300 K": [29, 29, 28, 23], "600 K": [69, 69, 68, 60], "900 K": [109, 109, 108, 104]}}, "conductivity_over_relaxation_time_1e18_per_ohm_m_s": {"300 K": [110, 110, 110, 93], "600 K": [110, 110, 110, 92], "900 K": [100, 100, 100, 89]}, "conductivity_over_relaxation_time_by_axis_1e18_per_ohm_m_s": {"a": {"300 K": [160, 160, 160, 140], "600 K": [160, 150, 150, 130], "900 K": [150, 150, 150, 130]}, "c": {"300 K": [9.1, 9.1, 8.9, 7.2], "600 K": [9.9, 9.9, 9.6, 7.4], "900 K": [11, 11, 11, 7.8]}}, "undoped_seebeck_coefficient_microvolt_per_K": {"300 K": 13, "600 K": 26, "900 K": 38}, "undoped_seebeck_coefficient_with_scattering_by_density_of_states_microvolt_per_K": {"300 K": -1, "600 K": -5, "900 K": -12}, "undoped_seebeck_coefficient_by_axis_microvolt_per_K": {"a": {"300 K": 13, "600 K": 25, "900 K": 35}, "c": {"300 K": 29, "600 K": 69, "900 K": 109}}, "undoped_conductivity_over_relaxation_time_1e18_per_ohm_m_s": {"300 K": 110, "600 K": 110, "900 K": 100}, "undoped_conductivity_over_relaxation_time_by_axis_1e18_per_ohm_m_s": {"a": {"300 K": 160, "600 K": 160, "900 K": 150}, "c": {"300 K": 9.1, "600 K": 9.9, "900 K": 11}}, "undoped_carriers_of_each_sign_per_cm3": {"300 K": 3.1e+21, "600 K": 3.1e+21, "900 K": 3.1e+21}, "fermi_level_above_the_conduction_band_bottom_eV": {"300 K": [0.64, 0.64, 0.64, 0.71], "600 K": [0.64, 0.64, 0.65, 0.72], "900 K": [0.66, 0.66, 0.66, 0.73]}, "conductivity_mass_in_electron_masses": {"300 K": [2.5, 2.5, 2.5, 2.8], "600 K": [2.5, 2.5, 2.6, 2.9], "900 K": [2.6, 2.6, 2.6, 3.0]}, "seebeck_mass_in_electron_masses": {"300 K": [null, null, null, null], "600 K": [null, null, null, null], "900 K": [null, null, null, null]}, "overlap_of_these_bands_eV": 1.44}, "ground_state": {"method": "r²SCAN", "program": "dft", "energy_above_hull_meV_per_atom": 0, "magnetic_order": "none"}, "notes_on_the_results": {"notes": ["The undoped crystal's own electrons and holes change the coefficient by 10 μV/K or more up to 10²¹ per cm³ at 300 K, up to 10²¹ at 600 K and up to 10²¹ at 900 K, and the second set's often at heavier doping and lower temperature too. Those values, of which some even have their sign reversed, hang on the overlap, and on giving electrons and holes the same relaxation time. r²SCAN can close a real gap. HSE06 gives these bands no gap.", "The bands have an overlap of 1.44 eV, against an overlap of 1.44 eV without spin–orbit coupling. A narrow gap or an overlap can change much with the method, and these results with it.", "The sums count the calculated bands' states within 1.2 eV of the band edges, with BoltzTraP2's limit on the Fermi function's argument (fd._FD_XMAX) set to 60. For the second set, our script finds the mean squared velocity at each energy in bins of 0.005 meV, on up to eight randomly shifted k-meshes.", "BoltzTraP2 interpolated the bands from 1,177 k-points that symmetry leaves distinct, and misses further points in and around the overlap by about 1 meV. The crystal's lattice planes lie up to 13.6 Å apart, so each k-point near a band edge was put on a line of 12 across the zone, at right angles to those planes. As a check, the sums were repeated with lines of half as many, and with a Fourier series that is smoother from one line to the next, and on a coarser mesh of the interpolated bands, each time with other random shifts. That changes the given tables of Seebeck coefficients and conductivities by 5% or less, with a coefficient's size taken as at least 86 μV/K and at most 500.", "If the real crystal has a gap, even HSE06 may leave it too narrow or closed, since the structure was relaxed without one, which can move the bonds that set it.", "The undoped values hang on the overlap, and the coefficient above all on the assumption that electrons and holes have the same relaxation time. At 300, 600 and 900 K the two sets disagree even in its sign, so the bands alone don't settle it.", "No doping that was calculated gives the coefficient the carriers' own sign, so they have no power factor."]}, "run_times": {"this_property": ["r²SCAN+SOC single point with band energies, 9 runs (20 atoms, 147 k-points): from 28 s (bands at 16 k-points) to 9.3 min (bands at 187 k-points) on 16 vCPUs, summing to 25 min.", "BoltzTraP2, band interpolation and Boltzmann transport, 4 runs (20 atoms, 14 bands): from 26 s to 56 s (both of those: 1,177 irreducible k-points) on 4 vCPUs (AMD EPYC), summing to 2.9 min.", "Together these used 6.8 vCPU-hours."]}}